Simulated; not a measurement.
{"formula": "CoPt3O6", "space_group": "Cmmm", "property": "phonon spectrum", "method": {"name": "harmonic phonons by finite displacements in r²SCAN+U", "program": "The DFT code for the forces and phonopy 4.13 for the interpolation, with our own scripts for the force constants and sums", "known_error": "In our tests of r²SCAN on magnetic insulators, mostly with a U, the highest optical frequency at Γ, without any longitudinal shift, was typically 1% from the measured one and at worst 35% (17 crystals), and the entropy, which lacks the spins' part, up to 22% too low (4)."}, "notes": ["The force constants are from frozen waves at 8 distinct wavevectors, on a superlattice that is at least 12 Å across.", "The LO–TO splitting is from Born charges and ε∞ found by perturbation theory with PBEsol+U, on the crystal as relaxed in PBEsol+U, with a U of 3.32 eV on Co, so the longitudinal modes and the highest frequency are less sure than the rest.", "The sums over the modes are given whether or not the crystal survives to each temperature, and leave out anharmonicity, thermal expansion and the spins' part.", "An instability between the calculated wavevectors could be missed, as could a weak one to a uniform strain.", "The Debye temperature is that of a Debye spectrum with the same mean frequency, and can lie far from the usual one, which rests on the sound waves.", "The dispersion's lines are in the reciprocal axes of the conventional cell, and run from Γ up to the wave that doubles the primitive cell. A point with * is interpolated, which is least sure for the lowest branches, and can make a real mode imaginary. At ζ = 0 the longitudinal modes have their shift for that direction.", "Wavevectors q are in the reciprocal axes of the conventional cell. After ≡ comes the shortest equivalent one.", "The values leave out spin–orbit coupling.", "The remaining notes are on the crystal's structure and ground state.", "In our tests on oxides, the gap in r²SCAN with a U missed measured ones by 0.5 eV on average, and was about as often too wide as too narrow.", "r²SCAN+U can choose the wrong magnetic order, or give one to a crystal that really has none."], "structure": {"cell": {"a": 7.067, "b": 9.928, "c": 3.187}, "sites": [["Co", "2a", 0, 0, 0], ["Pt", "2b", 0.5, 0, 0], ["Pt", "4f", 0.25, 0.25, 0.5], ["O", "4j", 0, 0.1482, 0.5], ["O", "8p", 0.2133, 0.3725, 0]], "relaxed_in": "r²SCAN+U (U = 2.3 eV on Co)", "starting_structure": "a calculated one from the Materials Project"}, "values": {"has_imaginary_modes": false, "highest_frequency_cm-1": 776, "optical_frequencies_at_gamma_cm-1": [111, 134, 138, 139, 166, 177, 208, 221, 243, 311, 321, 373, 436, 438, 490, 528, 539, 547, 559, 625, 627, 630, 635, 704, 708, 732, 737], "frequencies_at_zone_boundary_cm-1": {"q = (1, 0, 0) ≡ (0, 1, 0)": [51, 67, 114, 118, 129, 136, 151, 151, 158, 175, 193, 209, 350, 376, 400, 437, 445, 457, 460, 559, 568, 581, 588, 600, 609, 642, 690, 718, 730, 755], "q = (1/2, 1/2, 0)": [69, 85, 87, 92, 129, 135, 142, 151, 168, 177, 209, 230, 317, 366, 395, 409, 447, 461, 492, 550, 554, 569, 592, 630, 635, 652, 700, 714, 725, 750], "q = (1, 0, 1/2)": [103, 103, 156, 158, 160, 163, 175, 194, 220, 258, 260, 269, 313, 314, 411, 416, 471, 511, 532, 537, 559, 563, 567, 600, 632, 640, 652, 687, 730, 751], "q = (1/2, 1/2, 1/2)": [110, 119, 129, 160, 160, 167, 170, 187, 205, 248, 260, 260, 303, 378, 433, 435, 442, 477, 482, 522, 533, 568, 584, 598, 640, 649, 651, 669, 742, 764], "q = (0, 0, 1/2)": [112, 134, 136, 149, 156, 161, 163, 190, 220, 245, 256, 262, 290, 417, 422, 446, 455, 456, 496, 517, 523, 528, 585, 610, 622, 642, 643, 666, 746, 776]}, "dispersion_cm-1": {"(ζ, 0, 0)": {"ζ = 0": [0, 0, 0, 121, 134, 138, 139, 166, 177, 208, 221, 243, 311, 321, 373, 436, 438, 490, 531, 539, 547, 559, 625, 630, 635, 652, 704, 708, 733, 737], "ζ = 1/2*": [67, 69, 95, 114, 122, 122, 135, 150, 171, 200, 207, 222, 310, 366, 409, 409, 433, 469, 489, 547, 554, 566, 609, 619, 633, 656, 697, 721, 721, 750], "ζ = 1": [51, 67, 114, 118, 129, 136, 151, 151, 158, 175, 193, 209, 350, 376, 400, 437, 445, 457, 460, 559, 568, 581, 588, 600, 609, 642, 690, 718, 730, 755]}, "(0, ζ, 0)": {"ζ = 0": [0, 0, 0, 111, 134, 139, 148, 166, 177, 208, 225, 246, 311, 321, 373, 437, 438, 490, 528, 547, 548, 559, 625, 627, 630, 635, 708, 709, 732, 737], "ζ = 1/2*": [28, 54, 95, 118, 127, 128, 138, 161, 162, 189, 215, 232, 343, 360, 362, 425, 450, 471, 503, 552, 559, 568, 611, 617, 618, 638, 698, 713, 731, 748], "ζ = 1": [51, 67, 114, 118, 129, 136, 151, 151, 158, 175, 193, 209, 350, 376, 400, 437, 445, 457, 460, 559, 568, 581, 588, 600, 609, 642, 690, 718, 730, 755]}, "(0, 0, ζ)": {"ζ = 0": [0, 0, 0, 111, 134, 138, 146, 166, 177, 208, 221, 243, 311, 321, 373, 436, 441, 490, 528, 539, 547, 559, 625, 627, 630, 664, 704, 708, 732, 737], "ζ = 1/4*": [65, 66, 114, 118, 148, 172, 182, 193, 199, 203, 216, 229, 324, 367, 394, 432, 460, 493, 501, 516, 553, 555, 608, 626, 638, 639, 669, 694, 727, 756], "ζ = 1/2": [112, 134, 136, 149, 156, 161, 163, 190, 220, 245, 256, 262, 290, 417, 422, 446, 455, 456, 496, 517, 523, 528, 585, 610, 622, 642, 643, 666, 746, 776]}}, "density_of_states": {"bin_width_cm-1": 40, "percent_of_modes": [0, 2, 8, 10, 10, 7, 3, 2, 2, 3, 6, 7, 3, 7, 6, 8, 6, 5, 6, 1]}, "mean_frequency_cm-1": 395, "mean_frequency_by_element_cm-1": {"Co": 169, "Pt": 193, "O": 534}, "debye_temperature_of_the_mean_frequency_K": 758, "widest_gap_cm-1": 21, "branch_groups": [{"branches": 12, "range_cm-1": [0, 269], "kinetic_energy_percent": {"Pt": 68, "Co": 24}}, {"branches": 18, "range_cm-1": [290, 776], "kinetic_energy_percent": {"O": 95}}], "zero_point_energy_meV_per_atom": 73.5, "vibrational_free_energy_meV_per_atom": {"50 K": 73, "100 K": 72, "200 K": 64, "298 K": 49, "600 K": -32, "1000 K": -194}, "vibrational_entropy_J_per_K_mol_atoms": {"50 K": 1.1, "100 K": 4.4, "200 K": 11.6, "298 K": 18.0, "600 K": 32.5, "1000 K": 44.5}, "isochoric_heat_capacity_J_per_K_mol_atoms": {"50 K": 2.7, "100 K": 7.2, "200 K": 13.8, "298 K": 18.0, "600 K": 22.7, "1000 K": 24.1}, "isochoric_specific_heat_at_298_K_J_per_g_K": 0.244, "mean_on_site_force_constant_N_per_m": {"Co": 113, "Pt": 596, "O": 290}, "rms_displacement_along_one_axis_at_298_K_Å": {"Co": 0.081, "Pt": 0.05, "O": 0.066}, "rms_displacement_along_one_axis_at_0_K_Å": {"Co": 0.044, "Pt": 0.024, "O": 0.048}, "rms_displacement_by_axis_at_298_K_Å": {"Co": {"a": 0.1, "b": 0.074, "c": 0.066}, "Pt": {"a": 0.048, "b": 0.049, "c": 0.052}, "O": {"a": 0.065, "b": 0.066, "c": 0.067}}}, "ground_state": {"method": "r²SCAN+U", "program": "dft", "energy_above_hull_meV_per_atom": 0, "magnetic_order": "antiferromagnetic"}, "notes_on_the_results": {"notes": ["The optical frequencies at Γ are without the shift of the longitudinal modes, which takes none above the highest.", "The zone's boundary is listed only where a wave doubles the cell. The softest mode there has 84% of its kinetic energy on Pt and 16% on O, and moves the atoms mostly along c.", "The forces are those of its calculated antiferromagnetic order at 0 K."]}, "run_times": {"this_property": ["r²SCAN+U single point, 66 runs (spin-polarised): from 27 s (20 atoms, 360 k-points) to 8.5 min (40 atoms, 180 k-points) on 16 vCPUs, summing to 4.2 h.", "PBEsol+U single point, 4 runs (20 atoms, spin-polarised): from 7 s (3×3×3 k-mesh, light settings) to 15 s (48 k-points) on 4 vCPUs (AMD EPYC), summing to 43 s.", "PBEsol+U single point, 2 runs (20 atoms, spin-polarised): 11 s (192 k-points) and 14 s (6×6×6 k-mesh) on 16 vCPUs (AMD EPYC).", "PBEsol+U search for the lowest filling of the orbitals, 2 runs (20 atoms, 16 k-points, spin-polarised, light settings): 7 to 34 s each on 4 vCPUs (AMD EPYC).", "PBEsol+U relaxation (20 atoms, 75 k-points, spin-polarised, 6 steps): 16 s on 16 vCPUs (AMD EPYC).", "PBEsol+U single point with band energies, 2 runs (20 atoms, 192 k-points, spin-polarised): 12 s (bands at 19 k-points) and 22 s (bands at 103 k-points) on 16 vCPUs (AMD EPYC).", "PBEsol+U DFPT permittivity and Born charges with their ground state (20 atoms, 192 k-points, 8×8×8 k-mesh for the field's response in a reduced basis, spin-polarised): 9.2 min on 32 vCPUs (AMD EPYC).", "phonopy, phonon spectrum and thermal properties from given force constants (10 atoms): 2 s on 4 vCPUs (AMD EPYC).", "phonopy, phonon density of states from given force constants (10 atoms): 2 s on 4 vCPUs (AMD EPYC).", "phonopy, phonon dispersion from given force constants (10 atoms): 2 s on 4 vCPUs (AMD EPYC).", "Together these used 72 vCPU-hours."]}}